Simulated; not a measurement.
{"formula": "LiScF4", "space_group": "I4_1/a", "property": "electronic permittivity and Born charges", "method": {"name": "HSE06 perturbation theory, with the ions held, on the structure from r²SCAN", "program": "dft", "known_error": "In our tests of HSE06 on 19 crystals without moments, the electronic permittivity was typically 2% from the measured one, and at worst 35% too low."}, "notes": ["The indices and the reflectance, at normal incidence, hold well below the gap and above the vibrations, and the polarisability is by Clausius and Mossotti's relation. A single permittivity is a mean over directions, and the single index and the reflectance follow from the mean electronic permittivity. The principal indices are listed lowest first, and the birefringence is their spread.", "Tensors have x along a and y in the plane of a and b, and a Born tensor is that of the atom at its site's listed position, with a row for each direction of the field.", "The structure's stability wasn't tested in HSE06.", "The remaining notes are on the crystal's structure and ground state.", "The measured crystal that matches it was made under high pressure, and may be only metastable at normal pressure.", "The gap of a halide in r²SCAN is typically 25 to 35% too narrow, by our tests."], "structure": {"origin_choice": 2, "cell": {"a": 4.971, "c": 10.05}, "sites": [["Li", "4a", 0, 0.25, 0.125], ["Sc", "4b", 0, 0.25, 0.625], ["F", "16f", 0.1761, 0.0379, 0.7949]], "relaxed_in": "r²SCAN", "starting_structure": "a measured one from the Crystallography Open Database"}, "values": {"electronic_permittivity": 2.32, "refractive_index": 1.52, "principal_refractive_indices": [1.515, 1.515, 1.539], "birefringence": 0.024, "reflectance_below_the_gap": 0.043, "electronic_polarisability_Å3_per_formula_unit": 4.52, "electronic_permittivity_tensor": [[2.29, 0, 0], [0, 2.29, 0], [0, 0, 2.37]], "born_charges_e": [{"site": "Li", "mean": 1.11, "tensor": [[1.18, 0.02, 0], [-0.02, 1.18, 0], [0, 0, 0.98]]}, {"site": "Sc", "mean": 3.56, "tensor": [[3.44, -0.02, 0], [0.02, 3.44, 0], [0, 0, 3.81]]}, {"site": "F", "mean": -1.17, "tensor": [[-1.29, -0.16, -0.4], [-0.16, -1.02, 0.12], [-0.36, 0.08, -1.2]]}]}, "ground_state": {"method": "r²SCAN", "program": "dft", "energy_above_hull_meV_per_atom": 0, "magnetic_order": "none"}, "run_times": {"this_property": ["HSE06 single point (12 atoms, 16 k-points): 7 s on 16 vCPUs (AMD EPYC).", "HSE06 DFPT permittivity and Born charges with their ground state (12 atoms, 16 k-points, further k-points of its own for the field's response): 26 s on 16 vCPUs (AMD EPYC).", "Together these used 8.8 vCPU-minutes."]}}